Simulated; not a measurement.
{"formula": "Cs3Pu2Br5Cl2", "space_group": "I4/mmm", "property": "band gap", "method": {"name": "HSE06, without phonons or spin–orbit coupling", "program": "dft", "known_error": "We have no test on such magnets, and in our tests on four magnetic dioxides of actinides HSE06 missed the measured gap by 0.3 eV on average."}, "notes": ["HSE06 with spin–orbit coupling isn't set up here for magnets.", "Spin–orbit coupling, which is left out, splits a partly filled f shell, and may change this gap markedly.", "The remaining notes are on the crystal's structure and ground state.", "A partly filled 5f shell has several states in r²SCAN, and a calculation can end in one that is up to 0.1 eV per atom above the lowest, with another gap and another ranking of the magnetic orders. In our tests, r²SCAN's volumes for metals with moments on plutonium ran from 6% too small to 10% too large. In our tests, r²SCAN put plutonium's dihalides, Pu₂Cl₅ and Pu₂Br₅ 50 to 150 meV per atom below mixtures of the metal and the trihalide. That is doubtful, since a study of the phase diagram of Pu and PuCl₃ found no lower chloride (Los Alamos report LADC-5728).", "The ground state's moments on plutonium are the spins alone, without the orbital moments that spin–orbit coupling brings. The real moments on plutonium, and their order, may be quite different, and in many such metals they vanish.", "DFT can miss strong correlation in the 5f bands of plutonium, so the real states at the Fermi level may be quite different.", "Without a U, r²SCAN+rVV10 can turn an insulating oxide or halide with moments into a metal.", "r²SCAN+rVV10 can give a metal moments that are too large, or that the real one lacks, and can choose the wrong order."], "caution": "The crystal's structure or ground state is in some doubt; see the notes after the results.", "structure": {"cell": {"a": 5.838, "c": 28.472}, "sites": [["Cs", "2a", 0, 0, 0], ["Cs", "4e", 0, 0, 0.1806], ["Pu", "4e", 0, 0, 0.3956], ["Br", "2b", 0, 0, 0.5], ["Br", "8g", 0, 0.5, 0.0972], ["Cl", "4e", 0, 0, 0.2987]], "relaxed_in": "r²SCAN+rVV10", "starting_structure": "a calculated one from the Alexandria database"}, "values": {"band_gap_eV": 0.86, "gap_type": "direct", "valence_top_at": "Γ", "conduction_bottom_at": "Γ", "least_direct_gap_eV": 0.86, "band_gap_with_spin_orbit_eV": null}, "ground_state": {"method": "r²SCAN+rVV10", "program": "dft", "energy_above_hull_meV_per_atom": 84, "band_gap_eV": 0.0, "band_gap_with_spin_orbit_eV": 0.0, "magnetic_order": "antiferromagnetic"}, "notes_on_the_results": {"notes": ["The structure was relaxed as a metal's, since r²SCAN+rVV10 leaves it no gap.", "The remaining notes are on the crystal's structure and ground state.", "Spin–orbit coupling takes the ground state's density of states at the Fermi level from 0.10 to 1.47 per eV per atom. So large a change may come from a sharp peak, and is then unreliable."]}, "run_times": {"this_property": ["HSE06 single point with band energies, 2 runs (12 atoms, 49 k-points, spin-polarised): 8.6 min (bands at 3 k-points) and 10 min (bands at 4 k-points) on 16 vCPUs (Intel Xeon).", "HSE06 single point with band energies (12 atoms, 49 k-points, bands at 4 k-points, spin-polarised): 8.1 min on 32 vCPUs (Intel Xeon).", "PBEsol+U single point, 2 runs (12 atoms, 9 k-points, spin-polarised): 23 to 28 s each on 4 vCPUs (Intel Xeon).", "PBEsol+U search for the lowest filling of the orbitals (12 atoms, 9 k-points, spin-polarised, light settings): 18 s on 4 vCPUs (Intel Xeon).", "Together these used 9.4 vCPU-hours."]}}